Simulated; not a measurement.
{"formula": "Ba8Au2S", "space_group": "C2/m", "property": "Mössbauer parameters", "of": {"nucleus": "197Au"}, "method": {"name": "r²SCAN", "program": "dft", "known_error": "Those of linear gold(I) were 11 to 38% too small, and those of square-planar gold(III) up to 1.9 mm/s off, most of all where the measured one is near zero. These runs use the DFT code's usual PAW data, as the ground state did."}, "notes": ["The hyperfine field rests on the calculated magnetic order, leaves out its orbital and dipolar parts, which can be as large, and isn't given as a value. It has hardly been tested at this nucleus, and may be several times off.", "Spin–orbit coupling is left out, which can move the gradients at and beside Au. In our tests it moved some heavy elements' by next to nothing, and Bi's in Bi₂Se₃ by over half.", "The gradients are those of the magnetic state, whose order, uneven filling of the orbitals or slight distortion can give a site a gradient or an asymmetry that the structure's symmetry forbids.", "The line was fitted to shifts from −1.47 to +2.45 mm/s, so one outside that range may be further off.", "The remaining notes are on the crystal's structure and ground state.", "r²SCAN can give a metal moments that are too large, or that the real one lacks, and can choose the wrong order."], "values": {"sites": {"Au": {"isomer_shift_mm_per_s": null, "quadrupole_splitting_mm_per_s": -0.66, "Vzz_1e21_V_per_m2": -6.17, "asymmetry": 0.22, "Vzz_axis": "along c (towards a neighbouring Ba)", "contact_hyperfine_field_T": null}}}, "structure": {"cell": {"a": 14.749, "b": 11.059, "c": 6.91, "beta": 90.43}, "sites": [["Ba", "4i", 0.1731, 0, 0.7457], ["Ba", "4i", 0.3852, 0, 0.2618], ["Ba", "8j", 0.1009, 0.2051, 0.2398], ["Au", "4i", 0.3943, 0, 0.7634], ["S", "2a", 0, 0, 0]], "relaxed_in": "r²SCAN", "starting_structure": "a calculated one from the Alexandria database"}, "ground_state": {"method": "r²SCAN", "program": "dft", "energy_above_hull_meV_per_atom": 72, "magnetic_order": "ferromagnetic", "kind_of_order_is_decided_in_this_method": false}, "notes_on_the_results": {"notes": ["The parameters are for atoms at rest. Velocities are for the γ ray of 77.3 keV. The splitting has the sign of eQVzz, for the ground level's tabulated quadrupole moment Q of +547 mb (Stone, IAEA, INDC(NDS)-0833, 2021).", "At Au the isomer shift comes out as +8.58 mm/s.", "At Au, a coarser mesh of k-points changes the quadrupole splitting by 0.03 mm/s.", "At Au the calculation gives a contact hyperfine field of +40.0 T, counted as positive along the crystal's net spin moment.", "By Löwdin's projections in the DFT code, Au's d orbitals hold 9.71 electrons, and dxy + dx²−y² − (dxz + dyz)/2 − dz² is −0.02, with z along the axis of Vzz. These counts move charge from anions to cations, so they compare only between sites with like neighbours, and to about 0.03 electron. A positive imbalance makes Vzz more positive, but uneven p orbitals, which aren't counted, often outweigh it.", "The isomer shift is against a source in Pt, from the density at the nucleus by a straight line that is fitted to the measured shifts of 12 sites. It misses those by nearly a fifth of their range, so the shift isn't given as a value."]}, "run_times": {"this_property": ["r²SCAN single point with electric field gradients (11 atoms, 336 k-points, spin-polarised): 5.0 min on 16 vCPUs (Intel Xeon).", "r²SCAN single point with electric field gradients on a coarser k-mesh as a check (11 atoms, 192 k-points, spin-polarised): 1.8 min on 16 vCPUs (Intel Xeon).", "r²SCAN single point, 2 runs (11 atoms, 192 k-points, spin-polarised): 1.7 to 5.8 min each on 16 vCPUs (AMD EPYC).", "Together these used 3.8 vCPU-hours."]}}